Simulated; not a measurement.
{"film": "Mo3Si", "face": "Mo₃Si(110)", "precursor": "Mo(PF3)6", "co_reactants": ["SiH2I2"], "about": "A calculated cycle of thermal atomic layer deposition (ALD), in growth on one face of the film itself, so it says nothing of nucleation on another material. Its values are calculated, and use a measurement only where they say so. The precursor and the process may never have been tried, and volatility wasn't calculated. * marks an adsorbed species, (g) a gas and (s) a solid. Formulas show which atoms are joined, and no multiple bonds.", "caveat": "In rev-vdW-DF2's tests of this slab with Cl, CO and an adatom, a finer k-mesh than the energies' moved an energy of adsorption by up to 0.008 eV (0.5%), a wider cell (where the site was the same) by 0.005 eV (0.3%), and more held layers by 0.05 eV (3.1%), where the percentages are of those energies' mean size.", "series": ["Thermal ALD on Mo₃Si(110) with SiH2I2, in which the metal's precursor changes", "Thermal ALD on Mo₃Si(110) from Mo(PF3)6, in which the co-reactant changes", "Thermal ALD from Mo(PF3)6 and SiH2I2, in which the film or its face changes"], "conditions": "Mo(PF3)6 at 10 Pa for 2 s, then SiH2I2 at 100 Pa for 10 s, each followed by 5 s in vacuum.", "method": {"slab": "The slab was cut from the crystal at rev-vdW-DF2's lattice (a = 4.891 Å), and is 6.7 Å thick, with its lowest 44% of atoms held and Si outermost. In rev-vdW-DF2 it had the lowest surface energy of 15 endings of 5 low-index faces that aren't polar, each in its smallest cell, at chemical potentials midway between those of the film's equilibria with its two neighbouring solids.", "dft": "Plane-wave PAW DFT in our DFT code. Each adsorbed fragment and each step was calculated alone on a slab about 11 to 14 Å wide. Learned potentials proposed poses and paths, and rev-vdW-DF2 gave the structures and the adsorbates' harmonic vibrations. r²SCAN+rVV10, optB88-vdW and RPBE are single points on those. optB88-vdW is close kin to rev-vdW-DF2, so their agreement shows little. RPBE has no dispersion, and can leave a molecule unbound on those structures, which acts as a false barrier to its landing, so its kinetics means little for bulky precursors.", "network": "The steps were listed by rule: the loss of each ligand, the scissions of small fragments, chosen transfers of H and of ligands, and the ways to volatile products. A step outside that list may be faster. A metal complex or silane that any of our cycles doses is taken only in the pose in which it lands, even where a step makes it on the face. Some have a form that is lower by 0.2 to about 2 eV, so such a step can be far too slow.", "rates": "Harmonic transition-state theory, on the adsorbates' own modes less a saddle's lowest, with those under 50 cm⁻¹ raised to that, and ideal gases with their full entropy. There's no tunnelling, and equivalent paths count once. Diffusion and a molecule's landing in its adsorbed state are assumed to have no barrier. An atom joins or leaves a solid, with no barrier, as a bare adatom. On a flat face a lone one usually lies well above the solid, so the last ligand may leave more easily at a real step or island. A metal atom can also do so with one of the face's O, as at a kink, and in a further run with one halogen. Either can give etching, which may or may not be real. Where DFT's layers of a compound film's own elements, or of Al or Zn, gather into islands, atoms also pass straight between those and the solids, which can speed etching as well as growth, though a step's values are a lone adatom's. Other atoms first have to leave theirs.", "simulation": "Our own mean-field rate equations, with 15 sites a nm² and nothing fitted to measurements, ran from the clean face for up to 100 cycles. Residues can go on building up for thousands, so even a growth that isn't marked as still changing may later fall, or stop. By-products never return, one with a metal, Si or B but no C or H leaves no faster than its vapour pressure in that functional allows (where it isn't also a reactant, and the calculated solids and 100 Pa of O2 can make it up; RPBE's is often many powers of ten above the others', and can give false etching), and the face keeps its structure. In a cycle, residues stay on top and block the face, and a solid that their chemical potentials favour is only noted. The precursor was also run by itself, on the steps that all its cycles on this face share, and once more with its metal's carbides, nitrides, oxides and phosphides free to grow and one atomic layer of the film within reach. Any carbon of its own can also become graphite, with no barrier, in a third such run, and in no other. In those three its own O, and its N except on a nitride, are crowded as its other fragments are. No other solid has a surface of its own, so the model can miss the growth of an oxide that ends a real window. The cycles ended sooner only where they repeated exactly, or were very slow to integrate. Any others are marked as still changing if their deposit varied by over 5% plus 0.005 atoms a nm² in the last 30, unless they swing. A swing's mean can depend on the time steps. The metal and each calculated compound of the film's two elements can grow, with no barrier to nucleation or to mixing, though a bare metal atom reaches a compound only through its pure solid, and one atomic layer of the earlier film can react in each cycle, or in the whole of a reactant's run by itself. Many windows rest on that depth. Si or B that nothing takes up stays adsorbed, so its dose limits itself by assumption. Bare foreign adatoms that are under 1e-20 a site name no solid, unless the face also holds islands of them, or bare carbon chains.", "crowding": "A fragment's binding weakens as in DFT's layers of it, or of one with the same two or more atoms other than H, and steeply beyond the densest, which a small cell can make too sharp for a large ligand. Any other, and NH3, is raised by the layer's spreading pressure times its van der Waals footprint, and if it's volatile by at most its binding. Any attraction in DFT's layers is left out, unless single atoms gather into islands. A gas with a calculated vapour pressure counts as volatile above 1e-4 Pa, a sharp switch that can itself start or stop the growth. Only this cycle's own layers lend their curves, so another cycle on this face may crowd the same fragment differently. A molecule that may lie on top of the layer takes almost no room, so one that evaporates slowly can pile up past a layer. A metal complex's saddle is raised as its reactants are, and any other by the mean of its two sides. There are no hydrogen bonds between unlike species, so NH3 and H2O are hindered too much. In 5678 of our rev-vdW-DF2 calculations of a fragment or a saddle in a layer of another, made after this rule was chosen, the mean rise was 0.52 eV, and 0.80 eV by this rule, whose mean error was 0.50 eV (77% of the rises' mean size). 40% of those layers were of O, CO, Cl or F, and 75% on pure metals. A full layer can jam, since a step's products need their whole size in it, which can give a false lack of growth. Growth can be very sensitive to those sizes: making one residue 7% smaller cut one cycle's a hundredfold, and giving fragments that differ only in H their own sizes, in place of one, moved some onsets by over 200 K, in several functionals alike. The model also assumes that H crowds only H, that bare metal atoms crowd only each other, that a co-reactant's own O, N, halogen, Si, B, Al or Zn species crowd only each other (but for O beside a halide or oxide precursor), and that all the rest crowd each other. In DFT's layers those groups do crowd each other. The assumption stands in for a real layer's defects and for reactions on top of it, so the groups' amounts can add up to more than a real face holds. One further run has a single group."}, "checks_against_measurements": ["This model missed our pass mark against published processes (70% of each outcome right, and temperatures within 50 K, better than guessing their median and 75% in order). So did an earlier version, whose cases guided its changes. It ran at its own doses, on flat faces, and is fitted to no case, but wasn't built blind to any. Growth counted, self-limited or not, at any temperature that the paper tried, unless one foreign solid stayed favoured. The figures are rev-vdW-DF2's. Its new cases are too few for a pass. Of 6 processes that grew the metal, it grew it in 3, but all of those are just old cases with one more dose. In 6 that grew an oxide or a nitride, it grew no metal, but nothing else either. For 7 precursors, its temperatures of decomposition were a mean 219 K from the published ones (42% of the absolute temperature; +162 K with its sign), or 120 K (23%; +40 K) if their carbon can become graphite, against 85 K for guessing their median. Many of the published ones are only upper bounds, and one is disputed. On the old cases, which are no test of the changes, it grew the metal in 19 of the 24 that did (RPBE in 4, and rev-vdW-DF2 in 2 if every adsorbate crowds every other), and wrongly in 3 of the 11 that didn't. It was off by 78 K (16%; +58 K) in 18 lowest reported temperatures of growth, against 47 K for guessing, and by 267 K (50%; +255 K) in 8 of decomposition, or 126 K (24%; +37 K) with graphite, against 86 K. Temperatures outside 50 to 650 °C count as those ends, and without graphite 9 of the 15 precursors didn't decompose below 650 °C. Most of the processes that grew the metal burn the ligands of Ru, Rh or Ir, and none confirms the model's growth from a chloride, or of a silicide or an aluminide.", "Against the tabulated enthalpies of 26 whole reactions of 12 precursors (halides, carbonyls and RuO₄), for each molecule of precursor, the mean absolute error was 1.57 eV (47% of the mean size) in rev-vdW-DF2, 1.59 (47%) in r²SCAN+rVV10, 1.94 (57%) in optB88-vdW and 1.76 (52%) in RPBE. Every one was too far uphill in every method, so the methods' spread doesn't show this error. VASP repeated three of them in all but RPBE, and was a further 0.05 to 0.36 eV uphill (2% to 13% of the error). In rev-vdW-DF2, 93 differences between them of over 0.3 eV (5.1 on average) were 15% off, and 95% had the right sign. So rev-vdW-DF2 missed our pass mark (0.5 eV and 15%). For 3 that burn two precursors' ligands, the mean absolute error was 5.53 eV (8.9% of the mean size) in rev-vdW-DF2, 4.46 (7.1%) in r²SCAN+rVV10, 5.67 (9.1%) in optB88-vdW and 4.88 (7.8%) in RPBE. So rev-vdW-DF2 missed our pass mark (the same).", "Against 15 barriers of small molecules on Ru, Rh, Ir and NiAl, derived from measurements (three are those of functionals that match molecular beams, one of them RPBE), the mean absolute error was 0.41 eV (46% of the mean size) in rev-vdW-DF2, 0.50 (55%) in r²SCAN+rVV10, 0.35 (39%) in optB88-vdW and 0.16 (18%) in RPBE. On average rev-vdW-DF2 put the 7 from the gas 0.56 eV (77%) too low, the 5 splittings on the surface 0.29 eV (31%) too low and the 3 recombinations 0.28 eV (22%) too high. In rev-vdW-DF2, 29 differences between them of over 0.2 eV (0.87 on average) were 58% off, and 86% had the right sign. So rev-vdW-DF2 missed our pass mark (0.2 eV and 25%, with differences under 50% off and 85% right in sign). RPBE met it. Trends between faces are barely tested. No measured case had a halogen, a precursor or a large ligand, or was on Mo or a silicide.", "Against 9 binding energies of H, O and small molecules on Ru, Rh and Ir, derived from measurements, the mean absolute error was 0.33 eV (29% of the mean size) in rev-vdW-DF2, 0.49 (43%) in r²SCAN+rVV10, 0.33 (29%) in optB88-vdW and 0.29 (25%) in RPBE. In rev-vdW-DF2, all of them were too strong. RPBE's error is mostly that of NH₃ and two alkanes, which it binds too weakly or not at all. In rev-vdW-DF2, 7 differences between them of over 0.2 eV (0.61 on average) were 25% off, and 100% had the right sign. So rev-vdW-DF2 missed our pass mark (0.2 eV and 25%, with differences under 50% off and 85% right in sign). Trends between faces are barely tested. No measured case had a halogen, a precursor or a large ligand, or was on Mo or a compound."], "this_network": {"fragments": 63, "steps": {"with a saddle": 68, "with no saddle on their lowest proposed path": 4, "with an estimated top": 3, "dropped, since a fragment of theirs falls apart by itself": 2}, "layers": 10}, "how_steps_are_given": "Each functional's list is the reaction energy and the barrier (electronic, in eV), and log10 of the rate constant per second at 200, 300 and 400 °C. All are for the bare face, and count from reactants that lie apart, so crowding changes them. A rate is the constant times each reactant's coverage, and a landing's is for one site at its dose's pressure. The bonds and the prefactor are rev-vdW-DF2's, and the prefactor goes with the electronic barrier at 300 °C. The lists of fastest steps rank only scissions, chosen transfers and desorption, and not additions or most other reverse steps, which may be faster.", "cycle": {"simulation": "rev-vdW-DF2's at 400 °C", "outcome": "no growth of Mo3Si", "route": "A closed route for one unit of film, which doesn't run at any useful rate. It's pieced together from the commonest steps in any of that simulation's cycles, with a preference for taking up a co-reactant and for ordinary by-products.", "net": {"reaction": "3 Mo(PF3)6(g) + 2 SiH2I2(g) → Mo3Si(s) + SiI4(g) + 18 PF3(g) + 2 H2(g)", "electronic energy, and free energy at 200, 300 and 400 °C with each gas at 1 bar, in eV": {"rev-vdW-DF2": [7.73, -5.97, -8.54, -11.07], "r²SCAN+rVV10": [11.62, -2.08, -4.66, -7.18], "optB88-vdW": [8.27, -5.43, -8.0, -10.53], "RPBE": [4.42, -9.27, -11.85, -14.37]}, "agreement": "The functionals agree on the sign at 300 °C, where they differ by up to 7.19 eV, or 87% of its mean size.", "by_other_methods": {"about": "Enthalpy at 298 K, partly from measurement. The gases and the solid's free atoms are in each method, in Gaussians, with rev-vdW-DF2's vibrations. The atoms condense by their elements' measured enthalpies of sublimation (CRC Handbook, 2000), and a compound forms from its elements in rev-vdW-DF2. It has no spin–orbit coupling, whose lowering of a heavy atom would put deposition further downhill. No rate or simulation uses it. Against the tabulated enthalpies of 12 reductions of gaseous halides and oxides by H₂, the mean absolute error was 0.46 eV (20% of the mean size) in ωB97M-V, 0.55 (23%) in ωB97M(2) and 0.35 (15%) in CCSD(T). So ωB97M-V missed our pass mark (0.5 eV and 15%). On the 26 reactions by which the slabs' methods were checked, the mean absolute error was 0.72 eV (21% of the mean size) in ωB97M-V, 0.85 (25%) in ωB97M(2) and 0.32 (9.4%) in CCSD(T). On the 3 that burn ligands, the mean absolute error was 1.68 eV (2.7% of the mean size) in ωB97M-V, 1.68 (2.7%) in ωB97M(2) and 0.32 (2.1%) in CCSD(T) (on the 1 that gave a value). No scored case had Rh or Ir.", "enthalpy_at_25_°C_eV": {"ωB97M-V": 5.33, "ωB97M(2)": 7.62}}}, "doses": [{"dose": "Mo(PF3)6", "sum": "3 Mo(PF3)6(g) + Si* → Mo3Si(s) + 18 PF3(g)", "steps": [{"step": "Mo(PF3)6(g) → Mo(PF3)6*", "times": "3", "rev-vdW-DF2": [-0.48, 0.0, 3.2, 2.6, 2.2], "r²SCAN+rVV10": [-0.65, 0.0, 3.5, 3.5, 3.4], "optB88-vdW": [-0.7, 0.0, 3.5, 3.5, 3.4], "RPBE": [0.36, 0.36, -5.8, -4.8, -4.2]}, {"step": "Mo(PF3)6* → Mo(PF3)5* + PF3*", "times": "3", "rev-vdW-DF2": [-1.04, 1.34, -0.6, 1.9, 3.6], "r²SCAN+rVV10": [-1.19, 1.45, -1.7, 0.9, 2.8], "optB88-vdW": [-0.98, 1.25, 0.4, 2.7, 4.3], "RPBE": [0.46, 1.54, -2.7, 0.1, 2.1], "bonds_at_the_saddle": "Mo–P 3.81 Å", "log10_prefactor": 13.6}, {"step": "Mo(PF3)5* → Mo(PF3)4* + PF3*", "times": "3", "rev-vdW-DF2": [-1.78, 0.01, 12.2, 12.3, 12.3], "r²SCAN+rVV10": [-1.74, 0.0, 12.4, 12.4, 12.4], "optB88-vdW": [-1.62, 0.01, 12.2, 12.2, 12.2], "RPBE": [-1.93, 0.0, 12.4, 12.4, 12.4], "bonds_at_the_saddle": "Mo–F 2.74 Å", "log10_prefactor": 12.3}, {"step": "Mo(PF3)4* → Mo(PF3)3* + PF3*", "times": "3", "rev-vdW-DF2": [-1.24, 0.91, 5.1, 6.8, 8.0], "r²SCAN+rVV10": [-1.21, 1.13, 2.8, 4.8, 6.3], "optB88-vdW": [-1.15, 0.83, 5.9, 7.4, 8.5], "RPBE": [-1.11, 0.76, 6.7, 8.1, 9.1], "bonds_at_the_saddle": "Mo–P 3.40 Å", "log10_prefactor": 14.8}, {"step": "Mo(PF3)3* → Mo(PF3)2* + PF3*", "times": "3", "rev-vdW-DF2": [0.13, 1.26, 0.7, 3.0, 4.7], "r²SCAN+rVV10": [0.24, 1.48, -1.6, 1.1, 3.1], "optB88-vdW": [0.15, 1.21, 1.2, 3.5, 5.0], "RPBE": [-0.1, 1.14, 2.0, 4.1, 5.6], "bonds_at_the_saddle": "Mo–P 3.37 Å", "log10_prefactor": 14.1}, {"step": "Mo(PF3)2* → Mo(PF3)* + PF3*", "times": "3", "rev-vdW-DF2": [0.06, 1.13, 2.0, 4.1, 5.6], "r²SCAN+rVV10": [0.17, 1.36, -0.4, 2.1, 3.9], "optB88-vdW": [0.07, 1.08, 2.6, 4.6, 6.0], "RPBE": [-0.04, 1.08, 2.6, 4.6, 6.0], "bonds_at_the_saddle": "Mo–P 3.21 Å", "log10_prefactor": 14.1}, {"step": "Mo(PF3)* → Mo* + PF3*", "times": "3", "note": "Its lowest proposed path had no saddle. Any further barrier is the height of a pose on that path over the lowest one.", "rev-vdW-DF2": [-0.04, 1.15, 2.4, 4.6, 6.1], "r²SCAN+rVV10": [-0.06, 1.32, 0.6, 3.1, 4.9], "optB88-vdW": [-0.01, 1.11, 2.8, 5.0, 6.5], "RPBE": [0.08, 1.02, 3.8, 5.8, 7.2], "log10_prefactor": 14.7}, {"step": "PF3* → PF3(g)", "times": "18", "rev-vdW-DF2": [1.44, 1.44, 2.2, 4.6, 6.3], "r²SCAN+rVV10": [1.68, 1.68, -0.4, 2.5, 4.5], "optB88-vdW": [1.43, 1.43, 2.2, 4.7, 6.4], "RPBE": [0.87, 0.87, 8.2, 9.7, 10.6], "log10_prefactor": 17.3}, {"step": "Mo* → Mo(s)", "times": "3", "reaction_energy_eV": {"rev-vdW-DF2": -1.19, "r²SCAN+rVV10": -1.27, "optB88-vdW": -1.19, "RPBE": -1.09}}, {"step": "3 Mo(s) + Si* → Mo3Si(s)", "reaction_energy_eV": {"rev-vdW-DF2": -0.87, "r²SCAN+rVV10": -1.03, "optB88-vdW": -0.8, "RPBE": -0.95}}]}, {"dose": "SiH2I2", "sum": "2 SiH2I2(g) → SiI4(g) + 2 H2(g) + Si*", "steps": [{"step": "SiH2I2(g) → SiH2I2*", "times": "2", "rev-vdW-DF2": [-1.87, 0.0, 4.7, 4.6, 4.6], "r²SCAN+rVV10": [-1.96, 0.0, 4.7, 4.6, 4.6], "optB88-vdW": [-1.75, 0.0, 4.7, 4.6, 4.6], "RPBE": [-0.91, 0.0, 4.7, 4.6, 4.6]}, {"step": "SiH2I2* → SiHI2* + H*, with no saddle by assumption", "times": "2", "note": "Many starts of SiH2I2* fell apart as they relaxed on the learned potential PET-MAD, so the simulation lets it split and rejoin with no saddle, beside any path that has one. DFT didn't test that.", "reaction_energy_eV": {"rev-vdW-DF2": -0.21, "r²SCAN+rVV10": -0.08, "optB88-vdW": -0.24, "RPBE": 0.09}}, {"step": "SiHI2* → SiI2* + H*", "rev-vdW-DF2": [0.18, 0.62, 6.8, 7.9, 8.6], "r²SCAN+rVV10": [0.27, 0.54, 7.6, 8.6, 9.2], "optB88-vdW": [0.28, 0.69, 6.1, 7.3, 8.1], "RPBE": [0.33, 0.47, 8.4, 9.2, 9.8], "bonds_at_the_saddle": "Si–H 1.85 Å", "log10_prefactor": 13.4}, {"step": "SiHI2* → SiHI* + I*", "rev-vdW-DF2": [-0.04, 0.2, 10.7, 11.1, 11.3], "r²SCAN+rVV10": [-0.07, 0.22, 10.5, 10.9, 11.2], "optB88-vdW": [-0.02, 0.21, 10.6, 11.0, 11.3], "RPBE": [-0.07, 0.23, 10.4, 10.8, 11.1], "bonds_at_the_saddle": "Si–I 3.30 Å", "log10_prefactor": 12.8}, {"step": "SiHI* → SiI* + H*", "rev-vdW-DF2": [0.24, 0.24, 10.1, 10.6, 11.0], "r²SCAN+rVV10": [0.15, 0.15, 11.1, 11.5, 11.7], "optB88-vdW": [0.33, 0.33, 9.2, 9.9, 10.3], "RPBE": [0.08, 0.08, 11.8, 12.0, 12.2], "bonds_at_the_saddle": "Si–H 2.36 Å", "log10_prefactor": 12.8}, {"step": "SiI* → Si* + I*", "rev-vdW-DF2": [-0.41, 0.15, 10.8, 11.1, 11.3], "r²SCAN+rVV10": [-0.35, 0.16, 10.8, 11.1, 11.3], "optB88-vdW": [-0.34, 0.23, 10.0, 10.4, 10.7], "RPBE": [-0.11, 0.28, 9.4, 10.0, 10.3], "bonds_at_the_saddle": "Si–I 2.52 Å", "log10_prefactor": 12.5}, {"step": "SiI2* + I* → SiI3*", "rev-vdW-DF2": [0.14, 0.3, 9.0, 9.5, 9.9], "r²SCAN+rVV10": [0.03, 0.21, 9.9, 10.3, 10.6], "optB88-vdW": [0.1, 0.27, 9.3, 9.8, 10.2], "RPBE": [-0.05, 0.13, 10.8, 11.0, 11.2], "bonds_at_the_saddle": "Si–I 3.35 Å", "log10_prefactor": 12.2}, {"step": "SiI3* + I* → SiI4*, with no saddle by assumption", "note": "Many starts of SiI4* fell apart as they relaxed on the learned potential PET-MAD, so the simulation lets it split and rejoin with no saddle, beside any path that has one. DFT didn't test that.", "reaction_energy_eV": {"rev-vdW-DF2": 0.56, "r²SCAN+rVV10": 0.56, "optB88-vdW": 0.56, "RPBE": 0.63}}, {"step": "SiI4* → SiI4(g)", "rev-vdW-DF2": [2.56, 2.56, -9.3, -4.7, -1.6], "r²SCAN+rVV10": [2.46, 2.46, -8.3, -3.9, -0.9], "optB88-vdW": [2.56, 2.56, -9.3, -4.8, -1.6], "RPBE": [0.92, 0.92, 8.1, 9.7, 10.7], "log10_prefactor": 17.7}, {"step": "2 H* → H2*", "times": "2", "rev-vdW-DF2": [-0.2, 0.04, 13.0, 13.1, 13.1], "r²SCAN+rVV10": [-0.16, 0.1, 13.0, 13.1, 13.1], "optB88-vdW": [-0.27, 0.0, 13.0, 13.1, 13.1], "RPBE": [-0.3, 0.0, 13.0, 13.1, 13.1], "bonds_at_the_saddle": "H–H 1.39 Å", "log10_prefactor": 13.4}, {"step": "H2* → H2(g)", "times": "2", "rev-vdW-DF2": [0.38, 0.38, 11.6, 12.2, 12.5], "r²SCAN+rVV10": [0.45, 0.45, 10.9, 11.5, 12.0], "optB88-vdW": [0.32, 0.32, 12.2, 12.6, 12.9], "RPBE": [0.16, 0.16, 13.0, 13.1, 13.1], "log10_prefactor": 15.5}]}]}, "competing_reactions": {"fastest_steps_of_each_reactant_and_ligand": {"Mo(PF3)6*": [{"step": "Mo(PF3)6* → Mo(PF3)6(g)", "rev-vdW-DF2": [0.48, 0.48, 13.0, 13.1, 13.1], "r²SCAN+rVV10": [0.65, 0.65, 11.5, 12.5, 13.1], "optB88-vdW": [0.7, 0.7, 11.0, 12.0, 12.8], "RPBE": [-0.36, 0.0, 13.0, 13.1, 13.1], "log10_prefactor": 17.3}, {"step": "Mo(PF3)6* → Mo(PF3)5* + PF3*", "values": "as above"}], "SiH2I2*": [{"step": "SiH2I2* → SiHI2* + H*, with no saddle by assumption", "values": "as above"}, {"step": "SiH2I2* → SiHI2* + H*", "rev-vdW-DF2": [-0.21, 0.1, 12.4, 12.6, 12.7], "r²SCAN+rVV10": [-0.08, 0.14, 12.0, 12.2, 12.4], "optB88-vdW": [-0.24, 0.1, 12.4, 12.6, 12.7], "RPBE": [0.09, 0.1, 12.1, 12.4, 12.6], "bonds_at_the_saddle": "Si–H 2.18 Å", "log10_prefactor": 13.5}, {"step": "SiH2I2* → SiH2I* + I*", "rev-vdW-DF2": [-0.24, 0.15, 11.1, 11.3, 11.5], "r²SCAN+rVV10": [-0.08, 0.14, 11.2, 11.4, 11.6], "optB88-vdW": [-0.37, 0.16, 10.9, 11.2, 11.4], "RPBE": [-0.06, 0.19, 10.6, 11.0, 11.2], "bonds_at_the_saddle": "Si–I 2.93 Å", "log10_prefactor": 12.6}, {"step": "SiH2I2* → SiH2I2(g)", "rev-vdW-DF2": [1.87, 1.87, -2.1, 1.3, 3.6], "r²SCAN+rVV10": [1.96, 1.96, -3.1, 0.4, 2.9], "optB88-vdW": [1.75, 1.75, -0.8, 2.4, 4.5], "RPBE": [0.91, 0.91, 8.2, 9.8, 10.8], "log10_prefactor": 17.7}], "PF3*": [{"step": "PF3* → PF2* + F*", "rev-vdW-DF2": [-0.15, 0.84, 3.9, 5.4, 6.5], "r²SCAN+rVV10": [-0.01, 0.97, 2.5, 4.3, 5.5], "optB88-vdW": [-0.16, 0.86, 3.6, 5.2, 6.3], "RPBE": [-0.2, 0.91, 3.1, 4.8, 6.0], "bonds_at_the_saddle": "P–F 2.01 Å", "log10_prefactor": 12.8}, {"step": "PF3* → PF3(g)", "values": "as above"}]}, "the_precursor_alone": {"about": "One dose and purge of the precursor on the clean face at 400 °C, in rev-vdW-DF2's simulation.", "gases_given_off_less_taken_up_per_nm2": {}, "left_on_each_nm2": {}}, "by_thermodynamics": {"about": "Each reactant's most favourable overall reaction by itself or with the film, whatever its rate, among the calculated solids and this network's gases, by rev-vdW-DF2's free energy at 300 °C.", "Mo(PF3)6": {"reaction": "9/2 Mo3Si(s) + Mo(PF3)6(g) → 17/4 Mo3P(s) + 7/4 MoP(s) + 9/2 SiF4(g)", "electronic energy, and free energy at 200, 300 and 400 °C with each gas at 1 bar, in eV": {"rev-vdW-DF2": [-14.88, -17.57, -18.08, -18.58], "r²SCAN+rVV10": [-14.8, -17.5, -18.01, -18.51], "optB88-vdW": [-15.12, -17.81, -18.32, -18.82], "RPBE": [-14.39, -17.09, -17.6, -18.1]}, "agreement": "The functionals agree on the sign at 300 °C, where they differ by up to 0.72 eV, or 4% of its mean size."}, "SiH2I2": {"reaction": "2 Mo3Si(s) + SiH2I2(g) → Mo5Si3(s) + MoI2(s) + H2(g)", "electronic energy, and free energy at 200, 300 and 400 °C with each gas at 1 bar, in eV": {"rev-vdW-DF2": [-1.28, -0.95, -0.88, -0.82], "r²SCAN+rVV10": [-1.36, -1.03, -0.96, -0.9], "optB88-vdW": [-1.31, -0.98, -0.91, -0.85], "RPBE": [-0.46, -0.13, -0.06, 0.0]}, "agreement": "The functionals agree on the sign at 300 °C, where they differ by up to 0.90 eV, or 128% of its mean size."}}, "decomposition_in_the_gas": {"method": "Single points in Gaussian bases in our DFT code, on PBE0-D3(BJ) structures, for the single steps that a search with the learned potential OrbMol-v2 found likeliest. Saddles have transition-state theory's rates, and bonds that break without one a ceiling, from rejoining at every collision. The rates are for 10 Pa of the vapour in 100 Pa of N2, and are forward ones alone, so less is lost where the products rejoin. Surfaces, chains and routes of several steps aren't counted, and can be far faster. Against 5 measured rates of silanes' and aluminium alkyls' eliminations at high pressure, the rates were off by a mean factor of 18.1 in ωB97M-V, 19.8 in PBE0-D3(BJ) and 86.0 in r²SCAN-D4. As free-energy barriers, in ωB97M-V, 8 differences between them of over 0.2 eV (0.68 on average) were 29% off, and 100% had the right sign. So ωB97M-V missed our pass mark (tenfold, with differences under 50% off and 85% right in sign). No transition metal's rate was checked, nor the slowing at low pressure. These rates aren't in the simulation.", "Mo(PF3)6": {"fastest_at_400_°C": "Mo(PF3)6 → Mo(PF3)5 + PF3", "log10 of a ceiling on the calculated channels' forward rate per second at 200, 300 and 400 °C": {"ωB97M-V": [0.9, 4.5, 6.5], "PBE0-D3(BJ)": [0.1, 3.7, 6.2], "r²SCAN-D4": [0.7, 4.3, 6.5], "ωB97M(2)": [-0.1, 3.6, 6.1]}}, "SiH2I2": {"fastest_at_400_°C": "SiH2I2 → SiHI + HI", "log10 of the calculated channels' forward rate per second at 200, 300 and 400 °C": {"ωB97M-V": [-13.2, -8.7, -5.7], "PBE0-D3(BJ)": [-14.2, -9.5, -6.2], "r²SCAN-D4": [-14.1, -9.3, -6.1], "ωB97M(2)": [-13.8, -9.3, -6.1], "CCSD(T)": [-13.5, -9.0, -5.8]}}}}, "simulated_growth": {"about": "Simulated every 25 °C. Growth is the metal's atoms a nm² in the last cycle, and counts from 0.15. It's unlimited, as in chemical vapour deposition, if it's over 30 or if a dose of the precursor by itself still deposits over a quarter as much after 200 to 1,900 s of it, on the shared steps, which lack any traps or routes that this cycle's add. That deposit may then still be changing, by tenfold or more. What one reactant deposits otherwise is named at about that share, and etching is a net loss of the metal. Such rates assume an endless supply of gas. Self-limited growth needn't be saturated, since the cycle may clear the residues that stop a reactant by itself. A window is where growth is self-limited, the metal's share of the deposit is within 9 at.% of the film's, the precursor doesn't go on depositing with its residues, and no foreign solid is named. One is named only if it's favoured at the end of every dose (in unlimited growth, of the precursor's), among the elements and the incomplete set of compounds, nearly all binary, that were calculated. The face also has to hold over one atom a nm² of each of its foreign elements, even if only in whole ligands, so a solid may be favoured within a window too. Of several, the one that gains most for each of its atoms is named, though another may be more stable. All four functionals put every checked deposition from a halide, a carbonyl or RuO4 too far uphill, by about half of its enthalpy's mean size, so a lack of growth, or etching, may be false even where they agree.", "rev-vdW-DF2": {"outcomes": {"50 to 650 °C": "no growth of Mo3Si"}, "°C": [100, 150, 200, 250, 300, 350, 400], "Mo in a cycle": [0, 0, 0, 0, 0, 0, 0], "Si in a cycle": [0, 0, 0, 0, 0, 0, 0], "Mo from the precursor alone": [0, 0, 0, 0, 0, 0, 0], "at_400_°C_where_the_cycles_give_no_growth": {"left_on_each_nm2": {"Si*": 16}, "most_limiting_step": "Mo(PF3)6* → Mo(PF3)5* + PF3*, in the dose and purge of Mo(PF3)6. Its barrier on the bare face is 1.34 eV. Made ten times faster both ways, it raises the growth a few cycles later from 1.2e-06 to 1.2e-05, the most of 34 tried that pile up no residue. Over the last 20 of 200 more cycles the mean growth is 1.2e-05 with that haste, and 1.2e-06 without."}}, "r²SCAN+rVV10": {"outcomes": {"50 to 650 °C": "no growth of Mo3Si"}, "°C": [100, 150, 200, 250, 300, 350, 400], "Mo in a cycle": [0, 0, 0, 0, 0, 0, 0], "Si in a cycle": [0, 0, 0, 0, 0, 0, 0], "Mo from the precursor alone": [0, 0, 0, 0, 0, 0, 0], "at_400_°C_where_the_cycles_give_no_growth": {"left_on_each_nm2": {"Si*": 16}, "most_limiting_step": "Mo(PF3)6* → Mo(PF3)5* + PF3*, in the dose and purge of Mo(PF3)6. Its barrier on the bare face is 1.45 eV. Made ten times faster both ways, it raises the growth a few cycles later from 3.1e-06 to 3.1e-05, the most of 33 tried that pile up no residue. Over the last 20 of 200 more cycles the mean growth is 3.1e-05 with that haste, and 3.1e-06 without."}}, "optB88-vdW": {"outcomes": {"50 to 650 °C": "no growth of Mo3Si"}, "°C": [100, 150, 200, 250, 300, 350, 400], "Mo in a cycle": [0, 0, 0, 0, 0, 0, 0], "Si in a cycle": [0, 0, 0, 0, 0, 0, 0], "Mo from the precursor alone": [0, 0, 0, 0, 0, 0, 0], "at_400_°C_where_the_cycles_give_no_growth": {"left_on_each_nm2": {"Si*": 15, "P*": 0.066}, "most_limiting_step": "Mo(PF3)6* → Mo(PF3)5* + PF3*, in the dose and purge of Mo(PF3)6. Its barrier on the bare face is 1.25 eV. Made ten times faster both ways, it raises the growth a few cycles later from 0.00023 to 0.0022, the most of 30 tried that pile up no residue. Over the last 20 of 200 more cycles the mean growth is 0.0014 with that haste, and 0.00022 without."}}, "RPBE": {"outcomes": {"50 to 650 °C": "no growth of Mo3Si"}, "°C": [100, 150, 200, 250, 300, 350, 400], "Mo in a cycle": [0, 0, 0, 0, 0, 0, 0], "Si in a cycle": [0, 0, 0, 0, 0, 0, 0], "Mo from the precursor alone": [0, 0, 0, 0, 0, 0, 0], "at_400_°C_where_the_cycles_give_no_growth": {"left_on_each_nm2": {"Si*": 9.2}}}, "rev-vdW-DF2, if every adsorbate crowds every other": {"50 to 650 °C": "no growth of Mo3Si"}, "rev-vdW-DF2, if a metal atom can join or leave the film with one halogen, as at a kink": {"50 to 650 °C": "no growth of Mo3Si"}}, "one_simulated_cycle": {"about": "Cycle 100 of rev-vdW-DF2's simulation at 400 °C, on each nm². Only the largest amounts are given.", "doses": [{"dose": "Mo(PF3)6", "gases_given_off_less_taken_up": {}, "left_after_its_purge": {"Si*": 16}, "change_in_solids": {}}, {"dose": "SiH2I2", "gases_given_off_less_taken_up": {"SiH2I2(g)": -19, "H2(g)": 19, "SiI2(g)": 19}, "left_after_its_purge": {"Si*": 16}, "change_in_solids": {}}]}, "simulated_window_up_to_400_°C": {"rev-vdW-DF2": "none", "r²SCAN+rVV10": "none", "optB88-vdW": "none", "RPBE": "none", "agreement": "No functional has one.", "rev-vdW-DF2, if every adsorbate crowds every other": "none", "rev-vdW-DF2, if a metal atom can join or leave the film with one halogen, as at a kink": "none"}}